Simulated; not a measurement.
{"formula": "SrCaO2", "space_group": "I4_1/amd", "property": "point defect", "of": {"defect": "Co on Ca's site"}, "method": {"name": "r²SCAN supercell at one k-point, searched from several starting structures in PBEsol, relaxed in VASP, given its energies by single points in our DFT code, corrected for its size, and set against HSE06's band edges", "program": "VASP 6.6.1 for the supercells' structures, with our DFT code for their energies, our DFT code for the band edges and the permittivity, and pydefect 0.10.1 for the correction", "known_error": "Twenty-nine levels of Ti to Cu, nearly all in tetrahedral semiconductors, were 0.2 eV from measured ones on average, but both in gaps of over 3.5 eV were 0.8 too high; formation energies were 0.5 eV off for Schottky and Frenkel pairs, nearly all in halides, and a like calculation of neutral oxygen vacancies was 0.8 eV off. All those tests but the oxygen vacancies' had VASP's energies for the supercells, and not our DFT code's. The cells weren't relaxed again in our DFT code, which would usually change the energies only slightly. A capture's relaxation and emission peak are more sensitive to that."}, "notes": ["Charges from +3 to −3 were calculated, in a supercell of 64 atoms whose images lie 10.0 Å apart. There, at one mean-value k-point, away from Γ, VASP relaxed 41 defect structures with PBEsol, and then, with r²SCAN, the best at each charge that the defect held. A relaxation stops, often at its first step in the second functional, once it is predicted to gain under 4 meV more in the first or 8 meV in the second, and that gain is counted. One that runs out of steps may have up to 50 meV left. The size correction (after Kumagai and Oba) uses a static permittivity of 16 to 22 by axis.", "The remaining notes are on the crystal's structure and ground state.", "The gap in r²SCAN is typically 20 to 30% too narrow, by our tests."], "caution": "Some of these results are doubtful; see the notes after them.", "values": {"host_band_gap_eV": 5.02, "stable_charges": [3, 2, 1, 0, -1, -2], "transition_levels": [{"charges": "+3/+2", "above_valence_band_eV": 0.17, "below_conduction_band_eV": 4.84}, {"charges": "+2/+1", "above_valence_band_eV": 0.86, "below_conduction_band_eV": 4.15}, {"charges": "+1/0", "above_valence_band_eV": 2.08, "below_conduction_band_eV": 2.93}, {"charges": "0/-1", "above_valence_band_eV": 3.54, "below_conduction_band_eV": 1.48}, {"charges": "-1/-2", "above_valence_band_eV": 4.93, "below_conduction_band_eV": 0.09}], "formation_energy_with_fermi_level_at_valence_band_top_eV": {"+3": -2.11, "+2": -1.94, "+1": -1.07, "0": 1.01, "-1": 4.55, "-2": 9.48, "-3": 15.12}, "formation_energy_with_fermi_level_in_mid_gap_eV": 1.01, "growth_for_these_energies": {"favours_the_defect": "most", "chemical_potentials_from_elements_at_0_K_eV": {"Co": 0.0, "Ca": -3.99}, "in_equilibrium_with": ["the phases into which the crystal would decompose, in its place", "elemental Co", "solid CaO from the Materials Project", "solid SrO from the Materials Project", "solid Sr₁₂Co₁₀O₂₇ from the Materials Project"]}, "unpaired_electrons": {"+3": 4, "+2": null, "+1": 4, "0": 3, "-1": 2, "-2": 1}, "capture_of_a_carrier": {"charge_before": 1, "captures": "electron", "zero_phonon_line_eV": 2.94, "relaxation_energy_eV": 1.28, "mean_phonon_energy_meV": 59, "huang_rhys_factor": null, "classical_barrier_to_nonradiative_capture_eV": null, "emission_peak_if_radiative_eV": 1.66, "emission_width_at_300_K_eV": 0.72}}, "structure": {"origin_choice": 2, "cell": {"a": 5, "c": 9.926}, "sites": [["Sr", "4a", 0, 0.75, 0.125], ["Ca", "4b", 0, 0.25, 0.375], ["O", "8e", 0, 0.25, 0.1351]], "relaxed_in": "r²SCAN", "starting_structure": "a calculated one from the Alexandria database"}, "ground_state": {"method": "r²SCAN", "program": "our DFT code", "energy_above_hull_meV_per_atom": 35, "magnetic_order": "none"}, "notes_on_the_results": {"notes": ["Aligned by the mean electrostatic potential, HSE06's valence-band top lies 0.73 eV below r²SCAN's, and its conduction-band bottom 0.35 eV above r²SCAN's, whose gap is 3.94 eV with the supercell's settings. Unless it is said below, a deep level stays put while those edges move, so its depth changes by that edge's shift.", "The formation energies and levels are from single points in our DFT code with r²SCAN, at the same k-point, on the structures that VASP relaxed: the perfect cell's and the defect's at charges of +3, +2, +1, 0, −1, −2 and −3. The elements' energies are our DFT code's too, as the chemical potentials are. The structures, the spins, the orbitals that decide which states count and the relaxation that follows a capture are VASP's. So are r²SCAN's own gap and band edges above, and the energy by which the perfect crystal traps a carrier, which therefore compares only roughly with the energies here.", "At a charge of +1, with four unpaired electrons and 77% of the atoms' spin on one Co, it has 4 O at 1.88 to 2.02 Å, where Ca had 6 O at 2.38 to 2.50 Å (of which 2 O are now 3.17 Å away), and lies 0.5 Å off the site. At a charge of 0, with three unpaired electrons and 90% of the atoms' spin on one Co, it has 4 O at 2.11 Å, where Ca had 6 O at 2.38 to 2.50 Å (of which 2 O are now 3.10 Å away), and lies 0.4 Å off the site. At a charge of +2, with five unpaired electrons and 66% of the atoms' spin on one Co, it has 4 O at 1.86 Å, where Ca had 6 O at 2.38 to 2.50 Å (of which 2 O are now 3.16 Å away), and lies 0.5 Å off the site. At a charge of +3, with four unpaired electrons and 64% of the atoms' spin on one Co, it has 4 O at 1.77 to 1.84 Å, where Ca had 6 O at 2.38 to 2.50 Å (of which 2 O are now 3.05 Å away), and lies 0.4 Å off the site. At a charge of −1, with two unpaired electrons and 95% of the atoms' spin on one Co, it has 3 O at 2.11 to 2.20 Å, where Ca had 6 O at 2.38 to 2.50 Å (of which 3 O are now 2.92 to 3.22 Å away), and lies 0.7 Å off the site.", "At a charge of −3 it or the atoms near it can rearrange, but the best such structure that was found misses being stable by 0.63 eV where it comes nearest: it has 2 O at 1.96 Å, where Ca had 6 O at 2.38 to 2.50 Å (of which 4 O are now 3.13 to 3.78 Å away), and lies 1.3 Å off the site.", "These energies put the crystal 35 meV per atom above its competing phases of other formulas, so it is taken as level with them, which narrows the chemical potentials' range or fixes them.", "At a charge of +1 the defect can capture an electron from the conduction-band bottom, which frees 2.94 eV. The atoms then move, by 2.0 amu^½ Å in mass-weighted distance, and give 1.28 eV to phonons, so the emission peaks at 1.66 eV. Of that relaxation, 0.46 eV is the correction for the cell's size, mostly for the ions' polarisation beyond it. The motion and its forces are only those within the cell. By the forces that set off that motion, the phonons' mean energy is 59 meV. That makes the band 0.65 eV wide at half its height in the cold, and 0.72 eV at 300 K. The classical barrier to capture and the Huang–Rhys factor are too sensitive to the small forces that were left on the initial structure to be given. Any error in HSE06's gap passes into these energies. Stiff modes rule the phonons' mean energy, so a Huang–Rhys factor made from it would be a lower bound. This isn't the light of a transition within Co's own d or f shells, which wasn't calculated. In our tests in GaN, this method's emission peaks were 0.15 to 0.9 eV too low.", "Where Co has a partly filled d or f shell, its levels are less sure, since r²SCAN misplaces such a shell. The spin isn't settled, since with three unpaired electrons the charge of +2 lies only about 0.12 eV higher than with five. That near the valence-band top, and at so high a charge, (+3/+2) may not lie in the gap at all, given the error of the correction for the cell's size. That near the conduction-band bottom, and at so high a charge, (−1/−2) may not lie in the gap at all, given the error of the correction for the cell's size.", "O₂ is taken as no richer than at 1000 K and 1 bar, and all else is at 0 K. With the Fermi level less than 1.07 eV above the valence-band top, or less than 0.47 eV below the conduction-band bottom, its energy is below zero, so it would form until it had pushed the Fermi level back.", "The level (+3/+2) lies inside r²SCAN's own valence band, and would leave the gap if it moved with that edge to HSE06's. The level (−1/−2) lies inside r²SCAN's own conduction band, and would leave the gap if it moved with that edge to HSE06's. By this method, the last hole at a charge of +3 is bound hardly more deeply, if at all, than one that traps itself in the perfect crystal, which gains 0.45 eV with its self-interaction avoided. So it may belong or pass to the host, and that charge may not be stable. Its structure at a charge of −2 isn't described here, and may differ by bonds that are broken or made. Only the nearest neighbours are listed, so longer bonds may be left out. HSE06 often makes so wide a gap too narrow, by a few tenths of an eV or, in the widest, by over 2 eV, so levels may lie further from one edge or both than is given, and one just inside the true gap may be missed. The edges' error also passes into the formation energies of charged states, and of those with a shallow or localised carrier.", "The remaining notes are on the crystal's structure and ground state.", "Another structure of this formula, one from Alexandria in space group R-3m, lies 6 meV per atom below the crystal."]}, "run_times": {"this_property": ["Our DFT code, r²SCAN single point (8 atoms, 75 k-points): 4 s on 4 vCPUs (AMD EPYC).", "Our DFT code, HSE06 single point with band energies (8 atoms, 75 k-points, bands at 1 k-point): 17 s on 16 vCPUs (AMD EPYC).", "Our DFT code, r²SCAN single point with band energies (8 atoms, 147 k-points, bands at 4 k-points): 5 s on 4 vCPUs (AMD EPYC).", "Our DFT code, r²SCAN DFPT Γ-point phonons, permittivity and Born charges with their ground state (8 atoms, 75 k-points, further k-points of its own for the field's response): 26 s on 4 vCPUs (AMD EPYC).", "pydefect, finite-size charge corrections, 43 runs: 2 to 3 s each on 4 vCPUs, summing to 1.7 min.", "Our DFT code, r²SCAN single point, 8 runs (64 atoms, 1 k-point): from 12 s to 41 s (spin-polarised, charged cell) on 4 vCPUs (Intel Xeon), summing to 3.9 min.", "Its runs, timed or not, include those on the perfect crystal, and any on an element, but not those behind its hull of competing phases."]}}